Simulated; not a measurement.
{"formula": "LaFe5Ga7", "space_group": "Imm2", "property": "magnetic ground state among collinear orders", "method": {"name": "r²SCAN", "program": "dft", "known_error": "On metals of V to Ni other than oxides and halides in our tests, it told rightly whether a magnet has a net moment or is an antiferromagnet in 82 of 96, made strong magnets' net moments 14% too large on average, and gave moments to 13 of 22 that have no magnetic order. Its competing phases and elements may have used any of our builds. Put on one zero, their energies agreed within 0.13 meV per atom in nine of ten, but about one magnetic run in fifty ended in another state."}, "notes": ["The moments are spins alone, and a site's is that within a sphere whose radius is about 0.4 of its atom's shortest bond.", "A label such as Fe1 counts that element's sites, in the structure's order.", "Moments that are too large can reverse the polarisation's sign, as they do in iron.", "r²SCAN puts the magnetic metals Cr, Fe and Co too low in energy beside many of their compounds, so one that has been made can seem unstable, most of all where that element is among its competing phases.", "In our tests r²SCAN made most magnetic metals' net moments too large, a few by over half. A weak moment can be several times too large, and even a large one may not be real."], "caution": "Some of these results are doubtful; see the notes after them.", "values": {"magnetic_order": "ferromagnetic", "kind_of_order_is_decided_in_this_method": true, "net_moment_μB_per_formula_unit": 12.22, "magnetisation_T": 0.72, "site_moments_μB": {"La": -0.09, "Fe1": 2.79, "Fe2": 2.6, "Ga1": -0.03, "Ga2": -0.05, "Ga3": -0.05, "Ga4": -0.05, "Ga5": -0.04}, "spin_polarisation_at_fermi_level_percent": -41, "list_of_orders": [{"order": "parallel spins", "energy_meV_per_magnetic_atom": 0}, {"order": "spins opposed in none of the Fe2–Fe2 pairs at 2.53 Å, none of the Fe1–Fe2 pairs at 2.53 Å, 1/3 of the Fe2–Fe2 pairs at 4.44 Å and half of the Fe1–Fe2 pairs at 5.08 Å", "energy_meV_per_magnetic_atom": 16.4}, {"order": "spins opposed in none of the Fe2–Fe2 pairs at 2.53 Å, none of the Fe1–Fe2 pairs at 2.53 Å, 2/3 of the Fe2–Fe2 pairs at 4.44 Å and half of the Fe1–Fe2 pairs at 5.08 Å", "energy_meV_per_magnetic_atom": 27}, {"order": "spins opposed in all of the Fe2–Fe2 pairs at 2.53 Å, half of the Fe1–Fe2 pairs at 2.53 Å, 2/3 of the Fe2–Fe2 pairs at 4.44 Å and half of the Fe1–Fe2 pairs at 5.08 Å", "energy_meV_per_magnetic_atom": 291}]}, "structure": {"cell": {"a": 5.061, "b": 8.815, "c": 8.881}, "sites": [["La", "2a", 0, 0, 0], ["Fe", "2b", 0, 0.5, 0.2575], ["Fe", "8e", 0.25, 0.2487, 0.7521], ["Ga", "2a", 0, 0, 0.3424], ["Ga", "2a", 0, 0, 0.6653], ["Ga", "2b", 0, 0.5, 0.7382], ["Ga", "4d", 0, 0.2807, 0.4964], ["Ga", "4d", 0, 0.3464, 0.0093]], "relaxed_in": "r²SCAN", "starting_structure": "a calculated one from the Alexandria database"}, "ground_state": {"method": "r²SCAN", "program": "dft", "energy_above_hull_meV_per_atom": 53}, "notes_on_the_results": {"notes": ["By their coarse meshes of k-points, the list's energies can be several meV off.", "The polarisation is averaged over about 0.1 eV, and is negative since it favours the minority spin.", "This is the lowest state found from 14 collinear starts. The list's distances and energies, per Fe, are from rougher runs with fewer k-points, on the structure relaxed from parallel spins. With the two compared states relaxed and with the full k-points, the best other state of short period (spins opposed in none of the Fe2–Fe2 pairs at 2.53 Å, none of Fe1–Fe2 at 2.53 Å, 2/3 of Fe2–Fe2 at 4.44 Å and half of Fe1–Fe2 at 5.08 Å) lies 22 meV per Fe higher. An order that turns over less often, as with two layers up and two down, or unevenly, as with one spin in four, lies closer to parallel spins, at +13.8 meV per Fe with the full k-points, but isn't counted as the best other state. The list leaves out further states, from +31 up."]}}